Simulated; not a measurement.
{"formula": "TaWB2", "space_group": "Amm2", "property": "orbital make-up of the electronic states", "method": {"name": "r²SCAN, with Löwdin's projections of the states", "program": "our DFT code", "known_error": "In our tests on 61 crystals, our DFT code and VASP agreed within 0.05 eV on a centre and 1 point on a share nine times in ten, but another choice of orbitals often changes a share by 10 to 60% of itself, and typically moves a centre by 0.1 eV, or by 0.3 for an early metal's d and 0.7 for a metal's p."}, "notes": ["Our DFT code projects the states on free atoms' orbitals, made orthogonal by Löwdin's method, and our own script averages over energy, so counts and shares are approximate.", "A shell's centre is the mean energy of the middle 80% of its filled states, over all its element's atoms, and its marks are the means around their 10% and 90% points. Its count includes its share of the bonds, so a formally empty shell has one too.", "Energies are from the Fermi level, and states are counted down to −17 eV. A shell may have gaps between its marks, so its centre is a mean and needn't be a level. Weight in a distant band can pull a mark far out, and the centre too.", "Densities of states are of both spins, and are converged to about 5%, except beside narrow peaks and in dips. Those at the Fermi level are averaged over about 0.1 eV, so beside a steep edge they take in its tail.", "The rest of the states lies in shells that aren't named, such as most elements' outer s, or in no orbital, as between the atoms. Most metals' empty p shells aren't projected on, so their neighbours' counts and shares take in part of that weight.", "These states are calculated without spin–orbit coupling, which would split Ta 5d and W 5d."], "structure": {"cell": {"a": 3.122, "b": 3.227, "c": 8.542}, "sites": [["Ta", "2a", 0, 0, 0], ["W", "2b", 0.5, 0, 0.2904], ["B", "2a", 0, 0, 0.7074], ["B", "2b", 0.5, 0, 0.5863]], "relaxed_in": "r²SCAN", "starting_structure": "a calculated one, made by putting other elements into a structure from the Materials Project or the Crystallography Open Database and relaxing it with the learned potential PET-OMat"}, "values": {"filled_shells": {"Ta 5d": {"electrons_per_atom": 4.0, "centre_eV": -4.12, "lower_mark_eV": -8.6, "upper_mark_eV": -1.1}, "W 5d": {"electrons_per_atom": 4.9, "centre_eV": -4.03, "lower_mark_eV": -8.1, "upper_mark_eV": -1.1}, "B 2p": {"electrons_per_atom": 2.5, "centre_eV": -5.69, "lower_mark_eV": -10.0, "upper_mark_eV": -3.0}}, "states_at_the_fermi_level_per_eV_per_atom": 0.33, "mean_states_per_eV_per_atom_in_ranges_from_the_fermi_level": {"−1.5 to 0 eV": 0.22, "−0.3 to 0 eV": 0.31, "0 to 0.3 eV": 0.33, "0 to 1.5 eV": 0.37}, "shares_at_the_fermi_level_percent": {"W 5d": 43, "Ta 5d": 39, "B 2p": 13, "the rest": 4}, "states_at_the_fermi_level_per_eV_per_atom_of_its_element": {"Ta 5d": 0.52, "W 5d": 0.57, "B 2p": 0.088}}, "ground_state": {"method": "r²SCAN", "program": "our DFT code", "energy_above_hull_meV_per_atom": 0, "magnetic_order": "none"}, "notes_on_the_results": {"notes": ["Within 1.5 eV of the Fermi level the density of states, per eV and atom and averaged over about 0.1 eV, is highest (0.45) at the upper end of that range. Within 1.5 eV of the Fermi level it is lowest (0.13) at −1.25 eV."]}, "run_times": {"this_property": ["Our DFT code, r²SCAN single point with density of states (4 atoms, 1,584 k-points, 10,164-point k-mesh for the density of states): 18 s on 16 vCPUs (AMD EPYC)."]}}